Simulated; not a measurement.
{"formula": "Mn2Co2Ni2InAl", "space_group": "P-4m2", "property": "optical response and colour of a metal", "method": {"name": "r²SCAN", "program": "dft", "known_error": "In our tests on 21 metals, its reflectance near 633 nm missed the measured one by 4 percentage points in the median, but by 19 to 28 in copper, TiN and AuAl₂, and in an earlier test by 38 in VN."}, "notes": ["The spectrum is that of independent particles, without local fields or spin–orbit coupling. The free electrons' damping isn't calculated, but taken as 0.1 eV. The transitions between bands are smeared by 0.1 eV, and their lifetimes, which would smooth peaks and dips, are left out.", "A reflectance is a flat surface's at normal incidence, and the colour is that of its mirror reflection in daylight. They and ε are means over polarisations. The film is free-standing and has that mean ε, and the sunlight is AM1.5G. The sphere is far smaller than the wavelength, and a value for a range is a mean over photon energy. The dip is the lowest clear local minimum from 390 to 750 nm, and its place is only rough.", "These are the figures of the magnetic order that is given, and can change much with that order. The plasma energy and colour can be far off if the moments are false.", "The lowest plasmon is taken as the first energy at which ε₁ rises through zero with an ε₂ under 2, or under 5 if that zero is sharp. The strongest peak of energy loss can lie far higher. Over 8 eV ε₁ often grazes zero, so the plasmon can be many eV wide, and another zero could have counted. Its energy hasn't been tested against measurement.", "The remaining notes are on the crystal's structure and ground state.", "r²SCAN puts the magnetic metals Cr, Fe and Co too low in energy beside many of their compounds, so one that has been made can seem unstable, most of all where that element is among its competing phases.", "r²SCAN can give a metal moments that are too large, or that the real one lacks, and can choose the wrong order."], "structure": {"cell": {"a": 4.134, "c": 5.922}, "sites": [["Mn", "1a", 0, 0, 0], ["Mn", "1c", 0.5, 0.5, 0.5], ["Co", "2g", 0, 0.5, 0.2657], ["Ni", "2g", 0, 0.5, 0.7335], ["In", "1b", 0.5, 0.5, 0], ["Al", "1d", 0, 0, 0.5]], "relaxed_in": "r²SCAN", "starting_structure": "a calculated one from the Open Quantum Materials Database"}, "values": {"unscreened_plasma_energy_of_free_electrons_eV": 5.27, "polarisation_of_plasmon_and_onset": "none, as they are those of the mean ε", "lowest_plasmon_eV": 15.1, "interband_onset_eV": null, "reflectance_percent": {"450 nm": 40, "550 nm": 52, "633 nm": 55, "650 nm": 54}, "permittivity_at_633_nm": {"ε1": 1.8, "ε2": 24}, "dip_in_reflectance": {"wavelength_nm": 460, "reflectance_percent": 39}, "interband_ε2": {"0.5 eV": 14, "0.75 eV": 6.6, "1 eV": 7.2, "1.25 eV": 10, "1.5 eV": 13, "2 eV": 22, "3 eV": 15, "5 eV": 7.1}, "colour_CIELAB": {"L*": 77, "a*": -2, "b*": 11, "C*": 11}, "sunlight_absorbed_by_an_opaque_piece_percent": 46, "daylight_through_a_10_nm_film_percent": 26, "width_of_hyperbolic_range_eV": 0.0, "absorption_of_a_small_sphere_in_water_um2_per_um3": {"400 to 700 nm": 15, "700 to 1350 nm": 8.0}, "mean_interband_ε2_from_800_to_2500_nm": 9.2}, "ground_state": {"method": "r²SCAN", "program": "dft", "energy_above_hull_meV_per_atom": 42, "magnetic_order": "ferromagnetic"}, "notes_on_the_results": {"notes": ["The mean ε₁ first rises through zero at 1.21 eV, but with an ε₂ of 11 that is too damped to count as a plasmon. The lowest zero that is sharp, or has little loss, is the plasmon at 15.10 eV.", "Up to 8 eV, the mean ε₂ of the transitions between bands has local peaks of 24 at 1.9 eV and 16 at 3.2 eV. It is already over 1 at 0.3 eV, the lowest energy that is looked at, so no onset is given. A clear window, in which it stays under 1 just above the plasmon, is looked for only where the plasmon lies under 5 eV.", "Between 0.5 and 5 eV, a small sphere of it in water absorbs with its most prominent peak at 2.56 eV, where its cross-section for each volume is 22 μm² per μm³ and ε is 0.37 + 11i for the polarisation that absorbs most. By 5 eV that cross-section has risen further, to 65. The sphere's plasmon needs ε₁ near −3.5 and a small ε₂.", "From 2.13 eV to 2.27 eV, ε₁ is negative for one polarisation and positive for another, and that is the widest of several such stretches. But to count as hyperbolic it has to be larger in size than ε₂ in both, and no such range is 0.05 eV wide. Within that stretch it comes nearest at 2.18 eV, where ε is −0.55 + 18i across c and 0.57 + 17i along c."]}, "run_times": {"this_property": ["r²SCAN single point with independent-particle optics (8 atoms, 864 k-points, 130 bands, k·p interpolation between the k-points, spin-polarised): 4.9 min on 4 vCPUs (AMD EPYC)."]}}